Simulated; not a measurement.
{"formula": "CoFeRh4S8", "space_group": "F-43m", "property": "pair of antisites", "of": {"defect": "Co and Fe on each other's sites", "charge": 0}, "method": {"name": "r²SCAN supercell, relaxed in a fixed cell", "program": "dft", "known_error": "It wasn't checked against measurement; in our tests larger cells changed it by up to 0.52 eV, and may change it by more where the two atoms aren't neighbours or leave their sites."}, "notes": ["Two nearby atoms of unlike elements, from among Co, Fe and Rh, were exchanged in a ferrimagnetic supercell of 84 atoms that repeats every 12.1 Å, and all atoms were relaxed in the fixed cell.", "Only the neutral defect was calculated, though in a crystal with a gap a charged one may cost less.", "The remaining notes are on the crystal's structure and ground state.", "r²SCAN's large moments can open a gap in a chalcogenide or pnictide of Fe, Co or Ni that is really a metal, as FeSe is, though a real gap may also be over twice as wide.", "r²SCAN can choose the wrong magnetic order, or give one to a crystal that really has none."], "caution": "Some of these results are doubtful; see the notes after them.", "structure": {"cell": {"a": 9.857}, "sites": [["Co", "4a", 0, 0, 0], ["Fe", "4c", 0.25, 0.25, 0.25], ["Rh", "16e", 0.625, 0.625, 0.625], ["S", "16e", 0.385, 0.385, 0.385], ["S", "16e", 0.8658, 0.8658, 0.8658]], "relaxed_in": "r²SCAN", "starting_structure": "a calculated one from the Alexandria database"}, "values": {"energy_to_exchange_two_nearby_atoms_eV": 0.13}, "ground_state": {"method": "r²SCAN", "program": "dft", "energy_above_hull_meV_per_atom": 0, "magnetic_order": "ferrimagnetic"}, "notes_on_the_results": {"notes": ["Those differ slightly, which adds to the error of any difference between the runs, and can by itself fail a check.", "The cheapest pair is Co–Fe (4.27 Å), whose exchange takes 0.13 eV.", "The mean distance to the atoms that were nearest to each site goes from 2.29 to 2.32 Å with Fe on Co's site (4 S) and from 2.30 to 2.29 Å with Co on Fe's site (4 S).", "The exchanged atoms' moments: Fe +3.2 μB, against +3.1 on its own site; Co +2.1 μB, against −2.1 on its own site. Each is counted in a sphere whose size follows the atom's shortest bond, so part of a change can come from that. It changes the crystal's net moment by +6.00 μB. The crystal's gap in r²SCAN is 0.21 eV, and the swap leaves no level deep in it, and no free electrons or holes.", "A learned potential (PET-OMat) gave DFT its first guesses, and found no other low minimum by pushing the atoms around this pair, leaving aside any in which it goes back. Also relaxed: Co–Rh (4.08 Å), 0.79 eV higher; Fe–Rh (4.08 Å), 1.05 eV higher; Fe–Rh (4.09 Å), 1.05 eV higher.", "The remaining notes are on the crystal's structure and ground state.", "A distortion to a lower symmetry strains the crystal by up to 0.2% and shifts atoms by up to 0.01 Å, which is averaged out in the structure that is given."]}, "run_times": {"this_property": ["The learned potential PET-OMat, relaxations of a supercell with an antisite pair (84 atoms, 4 defect positions): 50 s on 16 vCPUs (AMD EPYC).", "r²SCAN relaxation in a fixed cell, 6 runs (84 atoms, 8 k-points, spin-polarised): from 2.1 min to 4.5 min (both of those: 4 steps) on 16 vCPUs, summing to 20 min.", "r²SCAN single point, 12 runs (84 atoms, spin-polarised): from 1.8 min to 5.8 min (both of those: 8 k-points) on 16 vCPUs, summing to 36 min.", "r²SCAN single point, 2 runs (14 atoms, spin-polarised): 45 s (48 k-points) and 2.1 min (162 k-points) on 4 vCPUs (AMD EPYC).", "r²SCAN single point (84 atoms, 8 k-points, spin-polarised): 17 min on 16 vCPUs (AMD EPYC).", "r²SCAN single point (84 atoms, 8 k-points, spin-polarised): 31 min on 32 vCPUs (AMD EPYC).", "r²SCAN single point, with its SCF unconverged (84 atoms, 8 k-points, spin-polarised): 22 min on 16 vCPUs (AMD EPYC).", "Together these used 42 vCPU-hours.", "Its runs, timed or not, include those on the perfect crystal."]}}